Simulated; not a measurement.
{"property": "adsorption energy", "adsorbate": "aniline", "adsorbate_name": "aniline", "adsorbate_formula": "C6H7N", "surface": "Cu(100), with half a layer of Cl in fourfold hollows (c(2×2))", "definition": "The energy of the slab with one adsorbate, less those of the relaxed clean slab and the free adsorbate, so that a negative one means binding. It has no zero-point, thermal or spin–orbit term.", "method": "Plane-wave PAW DFT, with a dipole correction and Gaussian smearing of 0.2 eV, extrapolated to none. r²SCAN+rVV10 relaxed the slabs at a cutoff of 570 eV with a shifted 2×2 mesh, and their energies are single points with a shifted 4×4 mesh. rev-vdW-DF2 and vdW-DF2 each relaxed the lowest structure and its references again, with no search of its own (so a looser form may be lower in it) and with the slab scaled to its own lattice, at 510 eV (570 for vdW-DF2). The free adsorbate is in a box, at Γ with 0.01 eV of smearing, relaxed from a conformer that the learned potential OrbMol chose. The DFT code's cutoffs are the middle of a smooth edge, and its single points have its search for lower electronic states. The slab's runs have no spin.", "slab": "The slab was cut from the bulk crystal, with 4 atomic layers. The lowest 2 are held at the bulk's places. Its cell has 64 Cu and 8 Cl, and one adsorbate on one side, which is 0.99 per nm².", "search": "The learned potential PET-MAD with D3 and another learned potential proposed poses from 240 starts and 62 further moves. DFT took a few steps in 10 trials, and went on to relax 5. The search was for the whole molecule, and didn't look for its reactions, whose products may lie much lower. Starts were put in contact, so a barrier may lie between the gas and a structure here.", "known_errors": "This sort of face wasn't checked against measurements. On others r²SCAN+rVV10 mostly bound small adsorbates too strongly, with mean errors of 23% for atoms, radicals and CO on bare metals, 31% for other molecules there and 41% on bare conducting compounds. Against the RPA on its own structures, on Cu, Ru, Mo and TiN, r²SCAN+rVV10 bound molecules more strongly by 0.42 eV on average (44%, in 38 cases), and atoms and radicals by 0.45 eV (12%, in 17). rev-vdW-DF2 did so by 21% and 13%. In 70 random cases, two searches that were at least as thorough as this one differed by over 0.05 eV in five (by up to 1.2 eV, or about 50%), and in a sixth only one of them found a minimum with the molecule whole. So a lower structure is missed in a few per cent or more. In 25 cases, 1.3 to 2 times the area moved the energy by 0.02 eV on average (1%), and 0.19 at most. On ten metallic faces two more held layers moved CO's and O's energies by 0.06 eV on average (2%), and by 0.13 at most.", "doubts": ["Some of these results are doubtful; see the notes after them."], "adsorption_energy_eV": {"r²SCAN+rVV10": -0.52, "rev-vdW-DF2": -0.49, "vdW-DF2": -0.74}, "agreement": "The 3 functionals agree on the sign. They span 0.25 eV, or 48% of r²SCAN+rVV10's value.", "log10_of_the_desorption_rate_per_s": {"about": "Only an estimate, which takes the binding energy for the barrier. Its prefactor of 1e16 per second is assumed, and could be off by two or three powers of ten. Each 0.1 eV of error in the energy is about another, and r²SCAN+rVV10 mostly binds too strongly, so the true rate is probably higher, and may lie outside the range. A reaction may come first.", "150 °C": {"r²SCAN+rVV10": 10, "range_over_the_functionals": [7, 10]}, "300 °C": {"r²SCAN+rVV10": 11, "range_over_the_functionals": [9, 12]}}, "in_r²SCAN+rVV10": {"geometry": {"about": "A bond here is a distance within 0.4 Å of the sum of two covalent radii, or 0.3 Å with H.", "binding": "No atom of it is within bonding distance of the surface, and it has no ordinary hydrogen bond.", "pair_that_comes_nearest_to_a_bond_ang": {"adsorbate C to surface Cl": 3.26}, "height_of_its_lowest_N_over_the_outermost_Cl_ang": 2.74, "its_most_changed_bonds_free_and_adsorbed_ang": {"C–N": [[1.39, 1.379]]}, "largest_move_in_the_slab_but_for_H_ang": {"Cl": 0.07}, "shortest_distance_to_its_periodic_images_ang": 4.58}, "parts_of_the_energy_eV": {"straining_the_slab": 0.01, "straining_the_adsorbate": 0.01, "between_its_periodic_images_without_the_slab": 0.0, "joining_the_two_in_those_shapes": -0.54}, "rVV10's_term_within_the_whole_eV": -0.35, "bader_charges_e": {"net_on_the_adsorbate's_atoms": 0.13}, "dipole_of_the_free_adsorbate_debye": 1.7, "work_function_clean_and_covered_eV": [5.36, 5.27], "other_relaxed_structures": [{"binding": "Its N is bonded to 1 Cu of the surface. Within the slab 6 Cu–Cu bonds opened and 1 Cu–Cu and 2 Cu–Cl bonds formed.", "closest_bonds": ["adsorbate N (which had bonds to 1 C and 2 H) to surface Cu (which had 2 Cl among its neighbours), 2.07 Å"], "energy_from_the_same_zero_eV": 0.15}], "structure": {"about": "In Å, from the slab's nearest atom, with z along the outward normal.", "cell_ang": [[10.07, 0.0, 0.0], [0.0, 10.07, 0.0], [0.0, 0.0, 28.0]], "adsorbate": ["N -0.20 -2.45 2.73", "C 1.18 -2.45 2.87", "C 1.88 -3.66 2.97", "C 3.26 -3.66 3.11", "C 3.97 -2.46 3.17", "C 3.27 -1.26 3.09", "C 1.89 -1.25 2.95", "H -0.61 -3.29 2.37", "H -0.61 -1.61 2.35", "H 1.34 -4.60 2.92", "H 3.79 -4.60 3.17", "H 5.04 -2.46 3.27", "H 3.80 -0.32 3.14", "H 1.35 -0.31 2.88"], "nearest_atoms_of_the_slab": ["Cl 0.00 0.00 0.00", "Cl 0.00 -5.02 0.00", "Cl -2.52 -2.51 0.01", "Cl 2.54 -2.51 -0.09", "Cl 5.04 0.00 -0.01", "Cl 5.04 -5.03 -0.01", "Cu -1.25 -1.26 -1.67", "Cu -1.25 -3.77 -1.67", "Cl 2.52 2.52 -0.01", "Cu 1.26 -1.25 -1.68"]}}, "as_the_other_functionals_relaxed_it": {"rev-vdW-DF2": {"lattice_longer_by_percent": 1.3, "distance_from_its_C_to_Cl_ang": 3.25}, "vdW-DF2": {"lattice_longer_by_percent": 5.4, "binding": "No atom of it is within bonding distance of the surface, and it has no ordinary hydrogen bond. Within the slab 16 Cu–Cl bonds opened.", "distance_from_its_H_to_Cl_ang": 2.83}}, "orbital_levels_from_the_vacuum_eV": {"about": "An empty level within 1.2 eV of the vacuum is left out.", "r²SCAN+rVV10": {"free_adsorbate": {"highest_filled": -5.13}}}, "notes_on_the_results": {"doubts": ["In vdW-DF2 the adsorbate moved the slab otherwise than in r²SCAN+rVV10, by up to 1.3 Å."]}, "runs_below": "They are those on the slab with its adsorbate, and any that ran out of memory. The references' had like inputs, and are left out with their warnings. The first steps were stopped after six on purpose, which the DFT code can call a failure.", "run_times": ["relaxations with a learned potential, and not DFT (86 atoms): 41 s on one shared H100.", "search for poses with the learned potential PET-MAD-S 1.6.0 and D3 (86 atoms): 1,224 s on 16 vCPUs (Intel Xeon).", "r²SCAN+rVV10 first steps from several poses in the DFT code, 3 runs (86 atoms): 515 to 2,709 s each on 8 vCPUs (AMD EPYC, Intel Xeon).", "r²SCAN+rVV10 relaxation, 5 runs (86 atoms): 82 to 843 s each on 8 vCPUs (AMD EPYC, Intel Xeon).", "r²SCAN+rVV10 single point, 2 runs (86 atoms): 610 to 614 s each on 16 vCPUs (AMD EPYC, Intel Xeon).", "rev-vdW-DF2 relaxation (86 atoms): 1,094 s on 8 vCPUs (Intel Xeon).", "rev-vdW-DF2 single point (86 atoms): 187 s on 16 vCPUs (Intel Xeon).", "vdW-DF2 relaxation (86 atoms): 730 s on 8 vCPUs (AMD EPYC).", "vdW-DF2 single point (86 atoms): 188 s on 16 vCPUs (AMD EPYC)."]}